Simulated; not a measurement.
{"formula": "As2Se3", "space_group": "P2_1/c", "property": "a dopant's or impurity's charge states, levels and formation energy", "of": {"defect": "Nb on As's site", "site": ["As", "4e", 0.108, 0.1757, 0.4892]}, "series": ["Guests on As's site in As2Se3 (P2_1/c)", "Nb on As's site in different crystals"], "results": {"r²SCAN+rVV10": {"method": {"name": "r²SCAN+rVV10 supercell at one k-point, searched from several starting structures in PBEsol, corrected for its size, and set against HSE06's band edges, with the energies of the states that are stable or nearly so from a larger supercell of 120 atoms at four k-points", "program": "VASP 6.6.1 for the supercells and the alignment of the band edges, and our DFT code for the host's permittivities, gap in HSE06 and competing phases, with our own scripts for the search, the relaxations and the size correction", "known_error": "As it's run here, against 33 measured levels of 4d and 5d metals on a site (21 in Si or Ge), this method was 0.18 eV off on average, or 14% of the gap (35% at worst), and mostly too high, where guessing mid-gap is 26% off. Any that it didn't find in the gap (5) count as at its edge. That passed our mark. The tests of the method as it's run here weren't blind: the calculation, and our rules for which values count, were refined after results on those cases had been seen, though nothing was fitted to them. Formation energies were checked only for 8 interstitial 3d metals in Si, and were 0.43 eV (16%) from measured ones on average, and mostly too low.", "formation_energies": "They are VASP's, all raised by 0.01 eV, which is our DFT code's difference from it on single points at a charge of 0, each with its own elements. That is because VASP's PAW files here are lighter."}, "values": {"host_band_gap_in_HSE06_eV": 2.0, "stable_charges": [2, 1, 0, -1, -2], "transition_levels": [{"charges": "+2/+1", "above_valence_band_eV": 0.52, "below_conduction_band_eV": 1.48}, {"charges": "+1/0", "above_valence_band_eV": 0.88, "below_conduction_band_eV": 1.11}, {"charges": "0/-1", "above_valence_band_eV": 1.26, "below_conduction_band_eV": 0.73}, {"charges": "-1/-2", "above_valence_band_eV": 1.48, "below_conduction_band_eV": 0.51}], "formation_energy_with_fermi_level_at_valence_band_top_eV": {"+2": 1.01, "+1": 1.53, "0": 2.42, "-1": 3.68, "-2": 5.16}, "formation_energy_with_fermi_level_in_mid_gap_eV": 2.42, "growth_for_these_energies": {"favours_the_defect": "most", "chemical_potentials_from_elements_at_0_K_eV": {"Nb": -2.58, "As": -0.01}, "in_equilibrium_with": ["solid NbAsSe₂ from our own calculations", "solid NbSe₂ from the Materials Project"]}, "unpaired_electrons": {"+2": 0, "+1": 1, "0": 2, "-1": 1, "-2": 0}}, "bader_charges": {"method": "Bader's partition of r²SCAN+rVV10's density in our DFT code, on VASP's structures and spins, in units of e. They are usually much smaller than formal charges.", "by_the_cell's_charge": {"+2": {"guest": 1.67, "atom_that_it_replaces": 0.53, "nearest_neighbours": [{"element": "Se", "count": 4, "mean_charge": -0.45, "in_the_perfect_crystal": -0.37}]}, "+1": {"guest": 1.56, "atom_that_it_replaces": 0.53, "nearest_neighbours": [{"element": "As", "count": 1, "mean_charge": 0.37, "in_the_perfect_crystal": 0.53}, {"element": "Se", "count": 4, "mean_charge": -0.48, "in_the_perfect_crystal": -0.37}]}, "0": {"guest": 1.42, "atom_that_it_replaces": 0.53, "nearest_neighbours": [{"element": "As", "count": 1, "mean_charge": 0.37, "in_the_perfect_crystal": 0.53}, {"element": "Se", "count": 4, "mean_charge": -0.53, "in_the_perfect_crystal": -0.37}]}, "−1": {"guest": 1.61, "atom_that_it_replaces": 0.53, "nearest_neighbours": [{"element": "As", "count": 1, "mean_charge": 0.18, "in_the_perfect_crystal": 0.55}, {"element": "Se", "count": 5, "mean_charge": -0.56, "in_the_perfect_crystal": -0.37}]}, "−2": {"guest": 1.63, "atom_that_it_replaces": 0.53, "nearest_neighbours": [{"element": "As", "count": 1, "mean_charge": 0.13, "in_the_perfect_crystal": 0.55}, {"element": "Se", "count": 5, "mean_charge": -0.57, "in_the_perfect_crystal": -0.36}]}}}, "second_code": {"method": "Our DFT code repeated the stable states in r²SCAN+rVV10 as single points on VASP's structures and spins, with its own PAW files and its own energies of the elements. It then searched each for a lower electronic state, with the spin free and the atoms held. The structures, the band edges, any change in a larger supercell and any hydrogen-like estimate are taken from the first calculation, so those aren't checked.", "levels_above_valence_band": {"(+2/+1)": {"VASP_eV": 0.52, "dft_eV": 0.52, "difference_as_percent_of_the_gap": -0.3}, "(+1/0)": {"VASP_eV": 0.88, "dft_eV": 0.88, "difference_as_percent_of_the_gap": -0.1}, "(0/−1)": {"VASP_eV": 1.26, "dft_eV": 1.29, "difference_as_percent_of_the_gap": 1.2}, "(−1/−2)": {"VASP_eV": 1.48, "dft_eV": 1.5, "difference_as_percent_of_the_gap": 0.7}}, "formation_energy_from_the_elements_in_mid_gap": {"VASP_eV": -0.17, "dft_eV": -0.15, "difference_as_percent": 7.8}, "search_by_charge": {"+2": "It found no state more than 0.05 eV lower.", "+1": "It found no state more than 0.05 eV lower.", "0": "It found no state more than 0.05 eV lower.", "−1": "It found no state more than 0.05 eV lower.", "−2": "It found no state more than 0.05 eV lower."}}, "g0w0": {"method": "Our DFT code ran G₀W₀ from r²SCAN, without spin–orbit coupling, on the host's own cell, with a k-mesh of 4×2×2, and on the defect's closed shells, with the supercell's 60 sites and one k-point. A closed shell's quasiparticle gives the level with the atoms held, and our own code corrects that for the cell's size, taking its charge as a point. VASP's energy of the relaxation that follows is added where an electron leaves, and subtracted where one arrives. A level that takes several electrons at once is the mean of its steps. These levels weren't converged in the cell's size or checked against measurements, and a d or f level can depend strongly on the functional from which G₀W₀ starts.", "host's_gap_eV": 2.13, "levels": {"(+2/+1)": {"r²SCAN+rVV10's_level_as_percent_of_HSE06's_gap": 26, "G₀W₀'s_level_above_its_valence_band_eV": 0.61, "as_percent_of_its_gap": 29, "steps": [{"from_charge": 2, "to_charge": 1, "G₀W₀'s_level_with_the_atoms_held_eV": 0.77, "r²SCAN+rVV10's_relaxation_energy_eV": 0.15, "change_in_a_larger_supercell_eV": -0.01}]}, "(−1/−2)": {"r²SCAN+rVV10's_level_as_percent_of_HSE06's_gap": 74, "G₀W₀'s_level_above_its_valence_band_eV": 1.58, "as_percent_of_its_gap": 74, "steps": [{"from_charge": -2, "to_charge": -1, "G₀W₀'s_level_with_the_atoms_held_eV": 0.79, "r²SCAN+rVV10's_relaxation_energy_eV": 0.91, "change_in_a_larger_supercell_eV": -0.12}]}}}}, "HSE06": {"method": {"name": "HSE06 supercell at one k-point, with the atoms relaxed from where r²SCAN+rVV10 left them after a search in PBEsol, and corrected for its size, with r²SCAN+rVV10's changes of energy in a larger supercell of 120 atoms at four k-points", "program": "Our DFT code, after the semilocal runs in VASP 6.6.1, with our own scripts for the search, the relaxations and the size correction", "known_error": "As it's run here, against 33 measured levels of 4d and 5d metals on a site (21 in Si or Ge), this method was 0.12 eV off on average, or 10% of the gap (32% at worst), and mostly too high, where guessing mid-gap is 26% off. Any that it didn't find in the gap (6) count as at its edge. That passed our mark. The tests of the method as it's run here weren't blind: the calculation, and our rules for which values count, were refined after results on those cases had been seen, though nothing was fitted to them."}, "values": {"host_band_gap_eV": 2.04, "stable_charges": [2, 1, 0, -1, -2], "transition_levels": [{"charges": "+2/+1", "above_valence_band_eV": 0.41, "below_conduction_band_eV": 1.62}, {"charges": "+1/0", "above_valence_band_eV": 0.87, "below_conduction_band_eV": 1.16}, {"charges": "0/-1", "above_valence_band_eV": 1.43, "below_conduction_band_eV": 0.61}, {"charges": "-1/-2", "above_valence_band_eV": 1.5, "below_conduction_band_eV": 0.53}]}, "second_code": {"method": "For a random sample, VASP repeated this study in HSE06 with its own PAW files, from the same structures of r²SCAN's, which it relaxed. It shares the host's gap, the step from the supercell's k-point to the valence-band top, the permittivity and r²SCAN's changes in a larger supercell. It tried only the spins that r²SCAN had, and made no search for a lower state.", "levels_above_valence_band": {"(+2/+1)": {"dft_eV": 0.41, "VASP_eV": 0.42, "difference_as_percent_of_the_gap": 0.5}, "(+1/0)": {"dft_eV": 0.88, "VASP_eV": 0.88, "difference_as_percent_of_the_gap": 0.4}, "(0/−1)": {"dft_eV": 1.43, "VASP_eV": 1.41, "difference_as_percent_of_the_gap": -0.9}, "(−1/−2)": {"dft_eV": 1.5, "VASP_eV": 1.5, "difference_as_percent_of_the_gap": 0.0}}, "formation_energy_from_the_elements_in_mid_gap": {"dft_eV": -0.26, "VASP_eV": -0.3, "difference_as_percent": -13.7}}}, "DD-RSH-CAM": {"method": {"name": "DD-RSH-CAM supercell at one k-point, with the atoms relaxed from where r²SCAN+rVV10 left them after a search in PBEsol, and corrected for its size, with r²SCAN+rVV10's changes of energy in a larger supercell of 120 atoms at four k-points", "program": "Our DFT code, after the semilocal runs in VASP 6.6.1, with our own scripts for the search, the relaxations and the size correction", "known_error": "As it's run here, against 31 measured levels of 4d and 5d metals on a site (21 in Si or Ge), this method was 0.17 eV off on average, or 13% of the gap (32% at worst), and mostly too high, where guessing mid-gap is 25% off. Any that it didn't find in the gap (6) count as at its edge. That passed our mark. It gave no value for 2 more. The tests of the method as it's run here weren't blind: the calculation, and our rules for which values count, were refined after results on those cases had been seen, though nothing was fitted to them."}, "values": {"host_band_gap_eV": 2.16, "stable_charges": [2, 1, 0, -2], "further_charges_may_be_stable": true, "transition_levels": [{"charges": "+2/+1", "above_valence_band_eV": 0.44, "below_conduction_band_eV": 1.72}, {"charges": "+1/0", "above_valence_band_eV": 0.88, "below_conduction_band_eV": 1.28}, {"charges": "0/-2", "above_valence_band_eV": 1.59, "below_conduction_band_eV": 0.56}], "capture_of_a_carrier": {"check_of_the_relaxation_energy": {"method": "r²SCAN+rVV10 in VASP, on its own structures, corrected for each cell's size", "in_the_first_supercell_at_one_k_point_eV": 0.28, "in_120_atoms_with_four_k_points_eV": 0.22, "note": "If the defect's level is nearly degenerate, those four can hide a real Jahn–Teller distortion, and that cell's value may itself be too low."}, "charge_before": 1, "captures": "electron", "zero_phonon_line_eV": 1.28, "relaxation_energy_eV": 0.29, "mean_phonon_energy_meV": 19, "huang_rhys_factor": null, "classical_barrier_to_nonradiative_capture_eV": 0.86, "emission_peak_if_radiative_eV": 0.99, "emission_width_at_300_K_eV": 0.29}}, "second_code": {"method": "For a random sample, VASP repeated this study in DD-RSH-CAM with its own PAW files, from the same structures of r²SCAN's, which it relaxed. It shares the host's gap, the step from the supercell's k-point to the valence-band top, the permittivity and r²SCAN's changes in a larger supercell. It tried only the spins that r²SCAN had, and made no search for a lower state.", "levels_above_valence_band": {"(+2/+1)": {"dft_eV": 0.44, "VASP_eV": 0.48, "difference_as_percent_of_the_gap": 1.8}, "(+1/0)": {"dft_eV": 0.88, "VASP_eV": 0.89, "difference_as_percent_of_the_gap": 0.5}}, "differences": "The charges that come out stable in the supercell, before any doubt of them, are +2, +1, 0, −2 in our DFT code, but +2, +1, 0, −1, −2 in VASP."}}}, "formation_energy_from_the_elements_in_mid_gap": {"about": "The guest comes from its element at 0 K, and any atom that it replaces returns to its own, so no compound limits their chemical potentials. The Fermi level is in the middle of HSE06's gap, and each method has its own lowest charge there. The elements have r²SCAN's structures and magnetic orders in each method, but for weak moments and moves worth under 0.05 eV, and any change that r²SCAN found in a larger supercell is added in each. Unless it's noted otherwise, the r²SCAN and rev-vdW-DF2 values are VASP's, shifted by our DFT code's difference from it on single points in r²SCAN. The HSE06 value comes from the same code and supercells as its levels, with no dispersion forces. The rev-vdW-DF2 value comes from single points in VASP on r²SCAN's structures and spins, at each charge within 0.5 eV of the lowest in r²SCAN. HSE06's and rev-vdW-DF2's formation energies haven't been checked against measurements. The charge in mid-gap is 0 in r²SCAN+rVV10, 0 in HSE06, +1 in rev-vdW-DF2. HSE06's value rests on elemental Nb, and a hybrid is poorly suited to a metal with partly filled d bands.", "r²SCAN+rVV10": {"program": "VASP, shifted towards our DFT code", "charge": 0, "energy_eV": -0.15}, "HSE06": {"program": "our DFT code", "charge": 0, "energy_eV": -0.26, "by_charge_with_fermi_level_at_valence_band_top_eV": {"+2": -1.55, "+1": -1.14, "0": -0.26, "−1": 1.17, "−2": 2.67}}, "rev-vdW-DF2": {"program": "VASP, shifted towards our DFT code", "charge": 1, "energy_eV": 0.12}, "agreement": {"on_the_sign": "they disagree", "spread_eV": 0.38, "spread_as_percent_of_the_mean_size": 215}}, "explaining_quantities": {"about": "These are for the first supercell, and the charges that came out stable, except those whose energy is only an estimate. Each functional relaxes from the last one's structure, and stops once it's predicted to gain under 8 meV more (16 in r²SCAN, after its first step), so distances may be a few hundredths of an Å off its own minimum, or still the last one's. One k-point can split bonds that should be equal, by as much as 6% for a soft centre in a narrow gap, and so a splitting of that size doesn't show a real distortion. A guest's move off its site may be false too. Orbitals are Kohn–Sham ones at the supercell's one k-point, which misses the band edges, and count from that functional's own valence-band top with no correction for the cell's charge, so they aren't transition levels. The nearest atoms needn't all be bonded.", "host_band_edges_on_r²SCAN+rVV10's_structure_with_the_mean_potentials_aligned": {"r²SCAN+rVV10": {"valence_band_top_eV": 0.0, "conduction_band_bottom_eV": 1.48}, "HSE06": {"valence_band_top_eV": -0.25, "conduction_band_bottom_eV": 1.75}}, "host_static_permittivity_in_r²SCAN_principal_values": [7.4, 12.0, 14.9], "r²SCAN+rVV10": {"moments_and_shares": "within VASP's atomic spheres", "nearest_atoms_of_the_replaced_atom_Å": {"Se": [2.4, 2.44, 2.46]}, "by_charge": {"+2": {"nearest_atoms_Å": {"Se": [2.35, 2.47, 2.5, 2.66, 2.92]}, "guest_off_its_site_Å": 0.63, "largest_move_of_a_host_atom_Å": 0.44, "the_cell's_moment_μB": 0, "highest_filled_orbital": {"eV": -0.15, "percent_on_the_guest": 1}, "lowest_empty_orbital": {"eV": 0.81, "percent_on_the_guest": 56}}, "+1": {"nearest_atoms_Å": {"Se": [2.44, 2.59, 2.62, 2.78, 2.98], "As": [2.96]}, "guest_off_its_site_Å": 0.66, "largest_move_of_a_host_atom_Å": 0.51, "the_cell's_moment_μB": 1, "moment_on_the_guest_μB": 0.65, "highest_filled_orbital": {"eV": 0.31, "percent_on_the_guest": 46}, "lowest_empty_orbital": {"eV": 0.98, "percent_on_the_guest": 59}}, "0": {"nearest_atoms_Å": {"Se": [2.48, 2.57, 2.6, 2.74], "As": [3.02]}, "guest_off_its_site_Å": 0.51, "largest_move_of_a_host_atom_Å": 0.36, "the_cell's_moment_μB": 2, "moment_on_the_guest_μB": 1.23, "highest_filled_orbital": {"eV": 0.65, "percent_on_the_guest": 61}, "lowest_empty_orbital": {"eV": 1.43, "percent_on_the_guest": 42}}, "-1": {"nearest_atoms_Å": {"Se": [2.46, 2.6, 2.61, 2.64, 2.64], "As": [2.65]}, "guest_off_its_site_Å": 0.78, "largest_move_of_a_host_atom_Å": 1.05, "the_cell's_moment_μB": 1, "moment_on_the_guest_μB": 0.18, "highest_filled_orbital": {"eV": 0.83, "percent_on_the_guest": 17}, "lowest_empty_orbital": {"eV": 1.32, "percent_on_the_guest": 24}}, "-2": {"nearest_atoms_Å": {"Se": [2.38, 2.57, 2.57, 2.6, 2.81], "As": [2.63]}, "guest_off_its_site_Å": 1.32, "largest_move_of_a_host_atom_Å": 1.81, "the_cell's_moment_μB": 0, "highest_filled_orbital": {"eV": 0.18, "percent_on_the_guest": 5}, "lowest_empty_orbital": {"eV": 1.41, "percent_on_the_guest": 36}}}}, "HSE06": {"moments_and_shares": "Hirshfeld's and Voronoi's, in our DFT code", "nearest_atoms_of_the_replaced_atom_Å": {"Se": [2.38, 2.42, 2.44]}, "by_charge": {"+2": {"nearest_atoms_Å": {"Se": [2.33, 2.44, 2.46, 2.64]}, "guest_off_its_site_Å": 0.65, "largest_move_of_a_host_atom_Å": 0.48, "the_cell's_moment_μB": 0, "highest_filled_orbital": {"eV": -0.15, "percent_on_the_guest": 0}, "lowest_empty_orbital": {"eV": 1.28, "percent_on_the_guest": 42}}, "+1": {"nearest_atoms_Å": {"Se": [2.43, 2.56, 2.58, 2.76, 3.0], "As": [2.98]}, "guest_off_its_site_Å": 0.65, "largest_move_of_a_host_atom_Å": 0.53, "the_cell's_moment_μB": 1, "moment_on_the_guest_μB": 0.78, "highest_filled_orbital": {"eV": 0.26, "percent_on_the_guest": 31}, "lowest_empty_orbital": {"eV": 1.54, "percent_on_the_guest": 46}}, "0": {"nearest_atoms_Å": {"Se": [2.48, 2.54, 2.58, 2.73], "As": [3.06]}, "guest_off_its_site_Å": 0.5, "largest_move_of_a_host_atom_Å": 0.37, "the_cell's_moment_μB": 2, "moment_on_the_guest_μB": 1.51, "highest_filled_orbital": {"eV": 0.62, "percent_on_the_guest": 44}, "lowest_empty_orbital": {"eV": 2.04, "percent_on_the_guest": 9}}, "-1": {"nearest_atoms_Å": {"Se": [2.44, 2.58, 2.58, 2.62, 2.62], "As": [2.63]}, "guest_off_its_site_Å": 0.78, "largest_move_of_a_host_atom_Å": 1.06, "the_cell's_moment_μB": 1, "moment_on_the_guest_μB": 0.1, "highest_filled_orbital": {"eV": 0.84, "percent_on_the_guest": 6}, "lowest_empty_orbital": {"eV": 1.82, "percent_on_the_guest": 20}}, "-2": {"nearest_atoms_Å": {"Se": [2.35, 2.55, 2.57, 2.58, 2.77], "As": [2.63]}, "guest_off_its_site_Å": 1.31, "largest_move_of_a_host_atom_Å": 1.8, "the_cell's_moment_μB": 0, "highest_filled_orbital": {"eV": 0.21, "percent_on_the_guest": 4}, "lowest_empty_orbital": {"eV": 1.97, "percent_on_the_guest": 24}}}}, "DD-RSH-CAM": {"moments_and_shares": "Hirshfeld's and Voronoi's, in our DFT code", "nearest_atoms_of_the_replaced_atom_Å": {"Se": [2.38, 2.42, 2.44]}, "by_charge": {"+2": {"nearest_atoms_Å": {"Se": [2.34, 2.44, 2.47, 2.63]}, "guest_off_its_site_Å": 0.65, "largest_move_of_a_host_atom_Å": 0.48, "the_cell's_moment_μB": 0, "highest_filled_orbital": {"eV": -0.16, "percent_on_the_guest": 1}, "lowest_empty_orbital": {"eV": 1.42, "percent_on_the_guest": 41}}, "+1": {"nearest_atoms_Å": {"Se": [2.43, 2.55, 2.58, 2.75, 3.01], "As": [2.98]}, "guest_off_its_site_Å": 0.64, "largest_move_of_a_host_atom_Å": 0.53, "the_cell's_moment_μB": 1, "moment_on_the_guest_μB": 0.81, "highest_filled_orbital": {"eV": 0.19, "percent_on_the_guest": 25}, "lowest_empty_orbital": {"eV": 1.68, "percent_on_the_guest": 46}}, "0": {"nearest_atoms_Å": {"Se": [2.49, 2.55, 2.58, 2.73], "As": [3.08]}, "guest_off_its_site_Å": 0.5, "largest_move_of_a_host_atom_Å": 0.36, "the_cell's_moment_μB": 2, "moment_on_the_guest_μB": 1.56, "highest_filled_orbital": {"eV": 0.52, "percent_on_the_guest": 40}, "lowest_empty_orbital": {"eV": 2.18, "percent_on_the_guest": 8}}, "-2": {"nearest_atoms_Å": {"Se": [2.36, 2.55, 2.57, 2.58, 2.77], "As": [2.63]}, "guest_off_its_site_Å": 1.3, "largest_move_of_a_host_atom_Å": 1.8, "the_cell's_moment_μB": 0, "highest_filled_orbital": {"eV": 0.2, "percent_on_the_guest": 4}, "lowest_empty_orbital": {"eV": 2.1, "percent_on_the_guest": 24}}}}}, "structure": {"host": {"relaxed_in": "r²SCAN+rVV10", "relaxed_by": "our DFT code", "cell": {"a": 4.322, "b": 9.996, "c": 12.807, "beta": 109.2}, "sites": [["As", "4e", 0.108, 0.1757, 0.4892], ["As", "4e", 0.3747, 0.1973, 0.7645], ["Se", "4e", 0.1281, 0.6193, 0.5974], ["Se", "4e", 0.3178, 0.0911, 0.3468], ["Se", "4e", 0.4401, 0.702, 0.3782]], "starting_structure": "a measured one from the Crystallography Open Database"}, "defect_in_r²SCAN+rVV10": {"supercell_vectors_Å": [[0.0, 9.996, 0.0], [0.104, 0.0, 12.094], [12.967, 0.0, 0.006]], "the_16_nearest_atoms_from_the_guest_by_charge_Å": {"+2": [["Se", -0.12, 2.11, -1.04], ["Se", 1.56, 0.63, 1.81], ["Se", 1.73, -1.04, -1.46], ["Se", -2.03, -1.12, -1.31], ["Se", -2.21, 0.74, 1.77], ["As", -1.75, 0.97, -2.59], ["As", 0.32, -0.25, 3.75], ["As", 2.65, 0.98, -2.54], ["As", -3.84, -0.27, 0.27], ["As", -0.48, -3.85, 0.53], ["Se", -2.0, -3.0, 2.25], ["Se", -0.33, 0.02, -4.26], ["Se", 0.13, 4.07, 1.57], ["Se", 2.27, -3.04, 2.23], ["Se", 4.15, 1.69, -0.8], ["Se", -4.37, 1.77, -0.81]], "+1": [["Se", 1.64, -0.41, -1.76], ["Se", 1.34, 1.62, 1.51], ["Se", -0.34, 2.43, -0.92], ["Se", -2.3, -0.23, -1.55], ["As", -1.1, -2.74, 0.26], ["Se", 1.66, -1.73, 1.77], ["As", 0.13, 0.73, 3.43], ["Se", -2.61, 1.7, 1.61], ["As", -1.88, 1.93, -2.69], ["Se", -2.59, -2.04, 2.02], ["As", 2.2, 1.82, -2.7], ["As", -4.09, 0.62, 0.01], ["As", 3.28, -2.84, 0.13], ["As", -0.97, -3.05, -3.13], ["As", 4.53, 0.64, 0.0], ["Se", -0.59, 0.92, -4.49]], "0": [["Se", 1.77, -0.61, -1.62], ["Se", -0.28, 2.38, -0.93], ["Se", 1.51, 1.32, 1.66], ["Se", -2.24, -0.4, -1.53], ["As", -0.71, -2.89, 0.51], ["Se", -2.42, 1.45, 1.7], ["As", 0.33, 0.4, 3.53], ["As", -1.81, 1.78, -2.66], ["As", 2.39, 1.57, -2.6], ["Se", 2.19, -2.31, 2.22], ["Se", -2.28, -2.29, 2.23], ["As", -3.94, 0.37, 0.11], ["As", -0.63, -3.25, -2.94], ["Se", -0.44, 0.7, -4.37], ["Se", 3.91, 2.37, -0.91], ["As", 4.66, 0.35, 0.13]], "-1": [["Se", 0.68, 2.18, -0.93], ["Se", 1.8, -1.32, -1.34], ["Se", -1.94, 0.65, 1.61], ["Se", -1.8, -1.71, -0.89], ["Se", 1.68, 0.71, 1.91], ["As", -1.15, 1.19, -2.07], ["As", 2.66, 0.69, -2.37], ["As", -3.55, -0.73, 0.45], ["As", 0.46, -0.24, 3.75], ["Se", -0.21, -0.08, -3.96], ["As", -0.62, -4.07, 0.63], ["Se", 0.0, 3.87, 1.81], ["Se", 2.15, -3.1, 2.28], ["Se", -4.23, 1.32, -0.66], ["Se", 4.2, 1.52, -0.68], ["Se", -2.13, -3.23, 2.36]], "-2": [["Se", 1.22, -1.98, -0.49], ["Se", -1.97, -1.59, -0.42], ["Se", 0.68, 0.77, 2.36], ["Se", -1.96, 1.69, -0.22], ["As", 0.66, 1.08, -2.31], ["Se", 2.37, 1.49, -0.21], ["As", 3.42, -0.44, 0.87], ["As", -3.5, 0.11, -1.12], ["Se", -1.39, -0.11, -3.69], ["As", -0.83, -0.31, 3.93], ["Se", 2.29, -0.21, -3.6], ["Se", 0.86, -3.37, 2.83], ["Se", -1.36, 3.78, 2.22], ["As", -1.81, -4.1, 1.19], ["Se", -3.8, 0.89, 2.55], ["Se", 0.97, 4.54, -0.49]]}}}, "notes": {"on all the methods": ["Charges from +2 to −2 were calculated, in a supercell of 60 atoms whose images lie 10.0 Å apart. There, at one mean-value k-point, away from Γ, VASP relaxed 127 defect structures with PBEsol, and then, with r²SCAN+rVV10, the best at each charge that the defect held. A relaxation stops, often at its first step in the second functional, once it is predicted to gain under 4 meV more in the first or 8 meV in the second (16 after its first step), and that gain is counted. One that runs out of steps may have up to 50 meV left. The size correction (after Kumagai and Oba) uses a static permittivity of 7.4 to 14.9 by axis. Of the structures in PBEsol, 52 began from random distortions on the reported site, at charges of +2, +1, 0, −1 and −2, and three of these came to no usable end. Where PBEsol left other forms near the best there, the lowest few were relaxed in r²SCAN+rVV10 too. Last, nine in PBEsol began from the best structure of a nearby charge. That stage, with its finds carried to nearby charges, lowered the first supercell's own state by 0.34 eV at −1 and 0.56 eV at −2. Since the first supercell's size can decide between close structures, four more of them, at charges of +1 and 0, were relaxed in r²SCAN+rVV10 in a larger one too. No clearly lower state came of that. Each of two sites of As had its own search through the charges. The numbers here are for the site As1, on which the defect costs least in r²SCAN+rVV10, to within 0.05 eV, at a charge of 0.", "The levels on the other site are only for information, and are from r²SCAN+rVV10's energies in the first supercell, counted from HSE06's valence-band top. On As2 it costs 0.06 eV more in mid-gap, and has (+2/+1) at 0.30 eV; (+1/−1) at 1.19 eV; (−1/−2) at 1.80 eV.", "Only the nearest neighbours are listed, so longer bonds may be left out.", "An element's sites are numbered in the order in which the structure lists them.", "Every value leaves out spin–orbit coupling, which in r²SCAN+rVV10 hardly changes the host's gap.", "The host was relaxed with its symmetry kept. On a coarser k-mesh that both codes took, VASP's gap with the supercell's PAW files differs from our DFT code's in HSE06 by −0.006 eV (−0.3%), and in DD-RSH-CAM by +0.011 eV (+0.5%).", "DD-RSH-CAM's share of exact exchange comes from the electronic permittivity in r²SCAN, and wasn't made self-consistent. Fitted to the screening in the random-phase approximation on r²SCAN's bands, its inverse range is 1.20 Å⁻¹.", "The search can still miss a lower structure. In 91 settled defects of a random sample, twelve further random starting structures at each charge that they held lowered the least energy at some Fermi level by over 0.1 eV in 11, in r²SCAN's first supercell. The median of those falls was 0.4 eV (17% of the gap), and the largest 1.9 eV. Counting unstable charges too, 27 of 424 states fell by over 0.1 eV. This record's values include no such further random structures.", "At a charge of −1, the stage with random starts replaced the search's earlier state, for a gain of under 0.5 eV. That earlier state didn't go on to any larger supercell or hybrid, where it could be the lower. ", "To scale any error here, 0.1 eV is 5% of this crystal's gap in HSE06. The tests and other runs of ours that the methods' notes cite mostly used earlier builds of the programs."], "on r²SCAN+rVV10": ["Aligned by the mean electrostatic potential, HSE06's valence-band top lies 0.25 eV below r²SCAN+rVV10's, and its conduction-band bottom 0.26 eV above r²SCAN+rVV10's, whose gap is 1.48 eV with the supercell's settings. Unless it is said below, a deep level stays put while those edges move, so its depth changes by that edge's shift.", "With r²SCAN+rVV10, VASP also relaxed the states that are stable or nearly so in a larger supercell, of 120 atoms whose images lie 15.7 Å apart, and corrected them likewise. That changed their energies by 0.00 eV at +2, −0.02 eV at +1, +0.01 eV at 0, +0.02 eV at −1 and −0.09 eV at −2. In that cell they and the perfect crystal were last relaxed with four k-points in place of one, which by itself changed their energies by up to 0.05 eV. The results include those changes, while the structures and the relaxation that follows a capture are the first cell's. Any other charge takes the change of the nearest one that was repeated. Counting from the valence-band top, the first cell alone gave (+2/+1) at 0.54 eV; (+1/0) at 0.86 eV; (0/−1) at 1.25 eV; (−1/−2) at 1.60 eV. A still larger cell might move (−1/−2) by up to as much again, either way.", "At a charge of +2, it has 4 Se at 2.35 to 2.66 Å, where As had 3 Se at 2.39 to 2.45 Å, and lies 0.6 Å off the site. At a charge of +1, with one unpaired electron and 72% of the atoms' spin on one Nb, it has 4 Se at 2.44 to 2.78 Å and 1 As at 2.96 Å, where As had 3 Se at 2.39 to 2.45 Å, and lies 0.7 Å off the site. At a charge of 0, with two unpaired electrons and 75% of the atoms' spin on one Nb, it has 4 Se at 2.48 to 2.74 Å and 1 As at 3.02 Å, where As had 3 Se at 2.39 to 2.45 Å, and lies 0.5 Å off the site. At a charge of −1, with one unpaired electron and 63% of the atoms' spin on one As and one Nb, it has 5 Se at 2.46 to 2.64 Å and 1 As at 2.65 Å, where As had 3 Se at 2.39 to 2.45 Å, and lies 0.8 Å off the site, and 2 Se atoms have moved 0.8 to 1.0 Å off their sites. At a charge of −2, it has 5 Se at 2.38 to 2.81 Å and 1 As at 2.63 Å, where As had 3 Se at 2.39 to 2.45 Å, and lies 1.3 Å off the site, and one Se atom has moved 1.8 Å towards the defect's site.", "The atoms then move, by 10.6 amu^½ Å in mass-weighted distance, and give 0.28 eV to phonons, so the emission peaks at 0.84 eV. Of that relaxation, 0.03 eV is the correction for the cell's size, mostly for the ions' polarisation beyond it. The motion and its forces are only those within the cell. By the forces that set off that motion, the phonons' mean energy is 15 meV. That makes the band 0.15 eV wide at half its height in the cold, and 0.29 eV at 300 K. The two states' parabolas cross 0.63 eV up, which is the classical barrier to capture without light. Any error in HSE06's gap passes into these energies. Stiff modes rule the phonons' mean energy, and far softer ones the atoms' motion, so that Huang–Rhys factor can't be trusted. This isn't the light of a transition within Nb's own d or f shells, which wasn't calculated. In our tests of an earlier version of this method in GaN, emission peaks were 0.15 to 0.9 eV too low, or 4 to 26% of its gap.", "Where Nb has a partly filled d or f shell, its levels are less sure, since r²SCAN misplaces such a shell.", "The charge −1 is stable by only 0.11 eV, which is within this method's error, so it may not be stable at all.", "The chemical potentials rest on energies at 0 K in r²SCAN+rVV10, by our DFT code, of the elements, the host and any competing phases, each relaxed within its symmetry and searched for lower magnetic states in small cells. Those phases were picked from lists of known and predicted crystals by earlier calculations and learned potentials' estimates, so one may have been missed. Unmeasured cells that seem to be only the host with a little of the guest weren't counted.", "The potentials depend on a compound of which our lists have no measured structure. If it isn't really so stable, the defect would usually cost less."], "on HSE06": ["Our DFT code then relaxed the perfect cell and seven of the defect's structures in HSE06, on the same lattice but without dispersion forces. The perfect cell's atoms moved by up to 0.03 Å, which gained 0.11 eV, and the defect's structures were given the same moves beforehand. The valence-band top and the gap of 2.04 eV are HSE06's by our DFT code for the crystal's own cell, whose atoms were relaxed likewise, but on a k-mesh and with its symmetry kept. That widened the gap by 0.04 eV.", "At each structure's end our DFT code searched for a lower electronic state, with the net spin free. The atoms were held in that search, so it can miss a state that is lower only once they have moved. For the states that count it found none more than 0.03 eV lower.", "With r²SCAN+rVV10, VASP also relaxed the states that are stable or nearly so in a larger supercell, of 120 atoms whose images lie 15.7 Å apart, and corrected them likewise. That changed their energies by 0.00 eV at +2, −0.02 eV at +1, +0.01 eV at 0, +0.02 eV at −1 and −0.09 eV at −2. In that cell they and the perfect crystal were last relaxed with four k-points in place of one, which by itself changed their energies by up to 0.05 eV. HSE06 wasn't run in that cell, and its energies at those charges are given the same changes. A still larger cell might move a level by up to as much again, either way. Any other charge takes the change of the nearest one that was repeated.", "Counting from the valence-band top, the study from r²SCAN+rVV10's energies, in HSE06's gap of 2.00 eV on r²SCAN's structure, has (+2/+1) at 0.52 eV; (+1/0) at 0.88 eV; (0/−1) at 1.26 eV; (−1/−2) at 1.48 eV.", "At a charge of +2, it has 4 Se at 2.33 to 2.64 Å, where As had 3 Se at 2.38 to 2.44 Å, and lies 0.7 Å off the site. At a charge of +1, with one unpaired electron and 73% of the atoms' spin on one Nb, it has 4 Se at 2.43 to 2.76 Å, where As had 3 Se at 2.38 to 2.44 Å, and lies 0.6 Å off the site. At a charge of 0, with two unpaired electrons and 75% of the atoms' spin on one Nb, it has 4 Se at 2.48 to 2.73 Å, where As had 3 Se at 2.38 to 2.44 Å, and lies 0.5 Å off the site. At a charge of −1, with one unpaired electron and 49% of the atoms' spin on one As, it has 5 Se at 2.44 to 2.62 Å and 1 As at 2.63 Å, where As had 3 Se at 2.38 to 2.44 Å, and lies 0.8 Å off the site, and one Se atom has moved 1.1 Å off its site. At a charge of −2, it has 5 Se at 2.35 to 2.77 Å and 1 As at 2.63 Å, where As had 3 Se at 2.38 to 2.44 Å, and lies 1.3 Å off the site, and one Se atom has moved 1.8 Å towards the defect's site.", "The defect's own relaxation in HSE06 gained 0.02 eV at +2, 0.02 eV at +1, 0.02 eV at 0, 0.05 eV at −1 and 0.04 eV at −2.", "The atoms then move, by 10.9 amu^½ Å in mass-weighted distance, and give 0.30 eV to phonons, so the emission peaks at 0.86 eV. Of that relaxation, 0.04 eV is the correction for the cell's size, mostly for the ions' polarisation beyond it. The motion and its forces are only those within the cell. By the forces that set off that motion, the phonons' mean energy is 19 meV. That makes the band 0.18 eV wide at half its height in the cold, and 0.30 eV at 300 K. The two states' parabolas cross 0.63 eV up, which is the classical barrier to capture without light. Any error in HSE06's gap passes into these energies. Stiff modes rule the phonons' mean energy, and far softer ones the atoms' motion, so that Huang–Rhys factor can't be trusted. This isn't the light of a transition within Nb's own d or f shells, which wasn't calculated. This hybrid's light, as it's calculated here, wasn't checked against measurement.", "Where Nb has a partly filled d or f shell, its levels are less sure, since its starting structures and spins come from semilocal functionals, and a hybrid too can misplace such a shell.", "The charge −1 is stable by only 0.04 eV, which is within this method's error, so it may not be stable at all."], "on DD-RSH-CAM": ["Our DFT code then relaxed the perfect cell and seven of the defect's structures in DD-RSH-CAM, on the same lattice but without dispersion forces. The perfect cell's atoms moved by up to 0.03 Å, which gained 0.12 eV, and the defect's structures were given the same moves beforehand. The valence-band top and the gap of 2.16 eV are DD-RSH-CAM's by our DFT code for the crystal's own cell, whose atoms were relaxed likewise, but on a k-mesh and with its symmetry kept. That widened the gap by 0.04 eV. DD-RSH-CAM's share of exact exchange falls from 100% at short range to 11% at long range, which is the inverse of the crystal's electronic permittivity, and is half way between at 0.4 Å.", "At each structure's end our DFT code searched for a lower electronic state, with the net spin free. The atoms were held in that search, so it can miss a state that is lower only once they have moved. For the states that count it found none more than 0.03 eV lower.", "With r²SCAN+rVV10, VASP also relaxed the states that are stable or nearly so in a larger supercell, of 120 atoms whose images lie 15.7 Å apart, and corrected them likewise. That changed their energies by 0.00 eV at +2, −0.02 eV at +1, +0.01 eV at 0, +0.02 eV at −1 and −0.09 eV at −2. In that cell they and the perfect crystal were last relaxed with four k-points in place of one, which by itself changed their energies by up to 0.05 eV. DD-RSH-CAM wasn't run in that cell, and its energies at those charges are given the same changes. A still larger cell might move a level by up to as much again, either way. Any other charge takes the change of the nearest one that was repeated.", "As the Fermi level rises through the gap, the defect's charge goes from +2 to +1, then 0, then −2. (+2/+1) lies 0.44 eV above the valence-band top and 1.72 eV below the conduction-band bottom. (+1/0) lies 0.88 eV above the valence-band top and 1.28 eV below the conduction-band bottom. (0/−2) lies 1.59 eV above the valence-band top and 0.56 eV below the conduction-band bottom. It takes more than one electron at once, but there the charge −1 lies 0.02 eV higher, so near that a negative U isn't shown.", "Counting from the valence-band top, the study from r²SCAN+rVV10's energies, in HSE06's gap of 2.0 eV, has (+2/+1) at 0.52 eV; (+1/0) at 0.88 eV; (0/−1) at 1.26 eV; (−1/−2) at 1.48 eV.", "At a charge of +2, it has 4 Se at 2.34 to 2.63 Å, where As had 3 Se at 2.38 to 2.44 Å, and lies 0.6 Å off the site. At a charge of +1, with one unpaired electron and 74% of the atoms' spin on one Nb, it has 4 Se at 2.43 to 2.75 Å, where As had 3 Se at 2.38 to 2.44 Å, and lies 0.6 Å off the site. At a charge of 0, with two unpaired electrons and 77% of the atoms' spin on one Nb, it has 4 Se at 2.49 to 2.73 Å, where As had 3 Se at 2.38 to 2.44 Å, and lies 0.5 Å off the site. At a charge of −2, it has 5 Se at 2.36 to 2.77 Å and 1 As at 2.63 Å, where As had 3 Se at 2.38 to 2.44 Å, and lies 1.3 Å off the site, and one Se atom has moved 1.8 Å towards the defect's site.", "The defect's own relaxation in DD-RSH-CAM gained 0.02 eV at +2, 0.02 eV at +1, 0.02 eV at 0, 0.05 eV at −1 and 0.04 eV at −2.", "At a charge of +1 the defect can capture an electron from the conduction-band bottom, which frees 1.28 eV. The atoms then move, by 10.8 amu^½ Å in mass-weighted distance, and give 0.29 eV to phonons, so the emission peaks at 0.99 eV. Of that relaxation, 0.04 eV is the correction for the cell's size, mostly for the ions' polarisation beyond it. The motion and its forces are only those within the cell. By the forces that set off that motion, the phonons' mean energy is 19 meV. That makes the band 0.17 eV wide at half its height in the cold, and 0.29 eV at 300 K. The two states' parabolas cross 0.86 eV up, which is the classical barrier to capture without light. Any error in DD-RSH-CAM's gap passes into these energies. Stiff modes rule the phonons' mean energy, and far softer ones the atoms' motion, so that Huang–Rhys factor can't be trusted. This isn't the light of a transition within Nb's own d or f shells, which wasn't calculated. This hybrid's light, as it's calculated here, wasn't checked against measurement.", "Where Nb has a partly filled d or f shell, its levels are less sure, since its starting structures and spins come from semilocal functionals, and a hybrid too can misplace such a shell."]}, "run_times": ["HSE06 single point, with a search for lower states, in our DFT code, 2 runs (60 atoms): 222 to 1,441 s each on 8 vCPUs (AMD EPYC, Intel Xeon).", "HSE06 relaxation, with a search for lower states, in our DFT code (60 atoms): 16 s on one H200.", "HSE06 band edges of the host in our DFT code (20 atoms): 18 s on 16 vCPUs (AMD EPYC).", "HSE06 relaxation of the host's own cell in our DFT code (20 atoms): 133 s on 8 vCPUs (Intel Xeon).", "HSE06 band edges of the host in our DFT code (20 atoms): 52 s on 8 vCPUs (AMD EPYC).", "HSE06 relaxation, with a search for lower states, in our DFT code, 7 runs (60 atoms): 312 to 6,322 s each on 8 vCPUs (AMD EPYC, Intel Xeon).", "DD-RSH-CAM single point, with a search for lower states, in our DFT code, 2 runs (60 atoms): 384 to 558 s each on 8 vCPUs (AMD EPYC).", "DD-RSH-CAM relaxation, with a search for lower states, in our DFT code, 8 runs (60 atoms): 313 to 2,988 s each on 8 vCPUs (AMD EPYC, Intel Xeon).", "DD-RSH-CAM band edges of the host in our DFT code (20 atoms): 24 s on 16 vCPUs (AMD EPYC).", "DD-RSH-CAM relaxation of the host's own cell in our DFT code (20 atoms): 84 s on 8 vCPUs (AMD EPYC).", "DD-RSH-CAM band edges of the host in our DFT code (20 atoms): 127 s on 8 vCPUs (Intel Xeon).", "HSE06 single point of a reference in our DFT code, 2 runs (1 to 2 atoms): 20 to 28 s each on 8 vCPUs (AMD EPYC).", "r²SCAN+rVV10 single point, with a search for lower states, in our DFT code, 6 runs (60 atoms): 83 to 397 s each on 8 vCPUs (AMD EPYC, Intel Xeon).", "r²SCAN+rVV10 single point of a reference in our DFT code, 2 runs (1 to 2 atoms): 3 to 7 s each on 8 vCPUs (AMD EPYC, Intel Xeon).", "G₀W₀ of the host in our DFT code (20 atoms): 68 s on 16 vCPUs (Intel Xeon).", "G₀W₀ of a doped supercell in our DFT code, 2 runs (60 atoms): 102 s each on 16 vCPUs (AMD EPYC)."]}